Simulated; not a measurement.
{"formula": "CsAlSiO4", "space_group": "Pna2_1", "property": "piezoelectric response", "method": {"name": "r²SCAN, from the Berry phases and stresses of strained cells, the Born charges and the vibrations at Γ, at 0 K", "program": "dft", "known_error": "In our tests of r²SCAN on three crystals like wurtzite, d₃₃ was 2 to 20% from the measured one, and a soft crystal's coefficients, or those whose electrons' and atoms' parts largely cancel, can be much further off."}, "notes": ["The coefficients are the independent ones of one domain, in Voigt's notation, with x along a and y in the plane of a and b. e is for a held strain, and d for a free crystal. Both change sign in the inverted crystal.", "The remaining notes are on the crystal's structure and ground state.", "The gap in r²SCAN is typically 20 to 30% too narrow, by our tests."], "caution": "Some of these results are doubtful; see the notes after them.", "values": {"largest_longitudinal_e_C_per_m2": 0.22, "largest_longitudinal_d_pC_per_N": null, "largest_shear_d_pC_per_N": null, "size_of_hydrostatic_d_pC_per_N": 0.6, "largest_longitudinal_g_mV_m_per_N": null, "largest_thickness_coupling_k2_percent": 0.6, "largest_shear_thickness_coupling_k2_percent": null, "largest_clamped_film_e31f_C_per_m2": 0.35, "largest_harvesting_figure_GPa": 2.0, "e_C_per_m2": {"e15": -0.14, "e24": -0.08, "e31": 0.03, "e32": -0.37, "e33": -0.07}, "d_pC_per_N": null, "elastic_constants_GPa": {"C11": 50.8, "C12": 44.7, "C13": 39.6, "C22": 100, "C23": 23.0, "C33": 128, "C44": 53.0, "C55": 20.8, "C66": 42.0}}, "structure": {"cell": {"a": 8.938, "b": 9.445, "c": 5.435}, "sites": [["Cs", "4a", 0.0007, 0.2017, 0], ["Al", "4a", 0.1833, 0.5842, -0.0087], ["Si", "4a", 0.19, 0.4154, 0.491], ["O", "4a", 0.0099, 0.4116, 0.4908], ["O", "4a", 0.2483, 1.0132, 0.7661], ["O", "4a", 0.2474, 0.7563, 0.9552], ["O", "4a", 0.2481, 0.9808, 0.2486]], "relaxed_in": "r²SCAN", "starting_structure": "a measured one from the Crystallography Open Database"}, "ground_state": {"method": "r²SCAN", "program": "dft", "energy_above_hull_meV_per_atom": 0, "magnetic_order": "none"}, "notes_on_the_results": {"notes": ["Strain coefficients, for a free crystal, as calculated but too unsure to count: d₁₅ = −6.9, d₂₄ = −1.5, d₃₁ = 8.0, d₃₂ = −6.8 and d₃₃ = −1.8 pC/N.", "The longitudinal e is largest in size along (x, y, z) = (0.00, 0.78, 0.62), at −0.22 C/m². Of that, +0.07 comes from the electrons with the atoms held, and −0.29 from the atoms' shifts, to which the vibration at 75 cm⁻¹ (42% Cs and 40% O, by kinetic energy) gives −0.36.", "A plate's most nearly longitudinal thickness vibration has a coupling k² of up to 0.6%, with the plate's normal along (x, y, z) = (0.00, 0.81, 0.58). Along it, the static permittivity with the cell held is 6.9, and the stiffness against stretching is 116 GPa. A shear thickness vibration's k² is too unsure to count as a result, since a small error in the forces would change it by more than a quarter.", "In a film that its substrate holds in the plane, the transverse coefficient e₃₁,f, which is the charge on its faces for a stretch in the plane, is up to 0.35 C/m² in size, with the film's normal along c. With that normal, e₃₁,f is −0.35 C/m² for a stretch along (x, y, z) = (0.00, 1.00, 0.00), against +0.05 for one across that. Of the −0.35, +0.08 comes from the electrons with the atoms held, and −0.43 from the atoms' shifts, to which the vibration at 75 cm⁻¹ (42% Cs and 40% O, by kinetic energy) gives −0.63. The harvesting figure e₃₁,f²/ε is up to 2.0 GPa, with the normal along c, where the film's relative permittivity is 7.1.", "The strain coefficients d are too unsure to count one by one, since together they would change by more than a quarter with C₁₁, C₂₂, … C₆₆ each 1 GPa stiffer and the vibrations stiffer by their likely error. Most of that change comes from the vibrations, the lowest of which is at 45 cm⁻¹. So stiffened, the largest longitudinal d would be 2.4 pC/N, a plate's largest voltage coefficient g would be 40.5 mV m/N and the largest shear coefficient would be 9.0 pC/N. The hydrostatic coefficient, which is the polarisation that an equal pressure on all sides gives, is less sensitive, and is 0.6 pC/N in size. The least principal strain coefficient for a field along the polar axis is too unsure to count as a result, since a small error in the forces would change it by more than a quarter.", "Those oversensitive figures came out as follows: the shear k² 1.6%, the largest longitudinal d 3.6 pC/N, a plate's largest g 57.9 mV m/N, the largest shear coefficient 14.8 pC/N and the least principal strain coefficient −6.8 pC/N."]}, "run_times": {"this_property": ["r²SCAN DFPT Γ-point phonons, permittivity and Born charges with their ground state (28 atoms, 24 k-points, further k-points of its own for the field's response): 72 s on 16 vCPUs (AMD EPYC).", "r²SCAN single point with Berry-phase polarisation (28 atoms, 45 k-points): 23 s on 4 vCPUs (AMD EPYC).", "r²SCAN single point with Berry-phase polarisation, 6 runs (28 atoms, 45 k-points): 8 to 12 s each on 16 vCPUs (AMD EPYC), summing to 61 s.", "Together these used 37 vCPU-minutes."]}}